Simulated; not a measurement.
{"formula": "SrCaCuGa", "space_group": "Amm2", "property": "plasma frequency and Fermi velocity", "method": {"name": "r²SCAN", "program": "The DFT code and BoltzTraP2 26.3.1", "known_error": "In our tests on 28 metals, its plasma frequencies missed the measured ones by 13% in the median and were mostly too high, most of all in the magnets Fe and FeSn, at 1.7 and 2.6 times the measured."}, "notes": ["BoltzTraP2 interpolated the bands from 808 irreducible k-points. The sums over the Fermi surface are at 300 K, without spin–orbit coupling. The plasma frequency is Drude's, unscreened. All electrons are taken to have one mean free path λ, which isn't calculated. Correlations that make electrons heavier are left out."], "structure": {"cell": {"a": 4.395, "b": 4.794, "c": 10.447}, "sites": [["Sr", "2a", 0, 0, 0], ["Ca", "2b", 0.5, 0, 0.2918], ["Cu", "2a", 0, 0, 0.7], ["Ga", "2b", 0.5, 0, 0.6067]], "relaxed_in": "r²SCAN", "starting_structure": "a calculated one from the Alexandria database"}, "values": {"plasma_frequency_eV": 3.83, "rms_fermi_velocity_1e5_m_per_s": 4.72, "resistivity_times_mean_free_path_1e-16_ohm_m2": 17.2, "lowest_plasma_frequency_eV": 2.04, "highest_plasma_frequency_eV": 5.53, "resistivity_times_mean_free_path_along_best_axis_1e-16_ohm_m2": 9.19, "resistivity_times_mean_free_path_along_worst_axis_1e-16_ohm_m2": 51.5}, "ground_state": {"method": "r²SCAN", "program": "dft", "energy_above_hull_meV_per_atom": 47, "magnetic_order": "none"}, "notes_on_the_results": {"notes": ["The plasma frequency is 5.53 eV along a, 3.03 along b and 2.04 along c, with a root mean square of 3.83. On their own k-mesh, these sums have 0.69 states per eV and atom at the Fermi level.", "The resistivity times λ is 9.19 × 10⁻¹⁶ Ω m² along a, 21.8 along b and 51.5 along c, with a harmonic mean of 17.2."]}, "run_times": {"this_property": ["r²SCAN single point with band energies, 4 runs (4 atoms, 420 k-points): from 20 s (bands at 125 k-points) to 48 s (bands at 320 k-points) on 4 vCPUs, summing to 2.2 min.", "r²SCAN single point with band energies (4 atoms, 420 k-points, bands at 808 k-points): 14 s on 16 vCPUs (AMD EPYC).", "BoltzTraP2, band interpolation and Boltzmann transport, 3 runs (4 atoms, 4 bands): from 5 s (125 irreducible k-points) to 6 s (808 irreducible k-points) on 4 vCPUs (AMD EPYC), summing to 17 s.", "Together these used 14 vCPU-minutes."]}}